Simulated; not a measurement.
{"formula": "Sr4P2O", "space_group": "Cmce", "property": "phonon spectrum", "method": {"name": "harmonic phonons by finite displacements in r²SCAN+rVV10", "program": "The DFT code for the forces and phonopy 4.13 for the interpolation, with our own scripts for the force constants and sums", "known_error": "In our tests of r²SCAN on insulators without moments, the highest optical frequency at Γ, without any longitudinal shift, was typically 1.3% from the measured one (91 crystals) and the entropy at 298 K 1.2% (62), with nine in ten within about 6 and 4%, but one soft polar mode was 30% too low."}, "notes": ["The force constants are from frozen waves at 6 distinct wavevectors, on a superlattice that is at least 13 Å across.", "The LO–TO splitting is from Born charges and ε∞ found by perturbation theory with r²SCAN.", "The sums over the modes are given whether or not the crystal survives to each temperature, and leave out anharmonicity and thermal expansion.", "An instability between the calculated wavevectors could be missed, as could a weak one to a uniform strain.", "The Debye temperature is that of a Debye spectrum with the same mean frequency, and can lie far from the usual one, which rests on the sound waves.", "The dispersion's lines are in the reciprocal axes of the conventional cell, and run from Γ up to the wave that doubles the primitive cell. A point with * is interpolated, which is least sure for the lowest branches, and can make a real mode imaginary. At ζ = 0 the longitudinal modes have their shift for that direction.", "Wavevectors q are in the reciprocal axes of the conventional cell. After ≡ comes the shortest equivalent one.", "The remaining notes are on the crystal's structure and ground state.", "The gap in r²SCAN+rVV10 is typically 20 to 30% too narrow, by our tests."], "caution": "Some of these results are doubtful; see the notes after them.", "values": {"has_imaginary_modes": null, "highest_frequency_cm-1": 469, "optical_frequencies_at_gamma_cm-1": [32, 43, 56, 60, 61, 79, 80, 85, 87, 93, 101, 105, 111, 117, 123, 136, 139, 147, 150, 153, 157, 166, 167, 170, 173, 173, 173, 178, 179, 203, 232, 233, 240, 259, 261, 377, 378, 458, 465], "frequencies_at_zone_boundary_cm-1": {"q = (1, 0, 0) ≡ (0, 1, 0)": [10, 32, 46, 48, 55, 66, 68, 73, 80, 80, 86, 91, 94, 106, 107, 108, 115, 128, 133, 139, 142, 146, 151, 153, 162, 168, 169, 173, 176, 184, 186, 187, 190, 231, 232, 260, 289, 291, 377, 378, 459, 464], "q = (1, 0, 1/2) ≡ (0, 1, 1/2)": [32, 32, 34, 34, 65, 65, 71, 71, 88, 88, 96, 96, 103, 103, 108, 108, 124, 124, 140, 140, 147, 147, 154, 154, 158, 158, 180, 180, 188, 188, 201, 201, 211, 211, 252, 252, 252, 252, 418, 418, 443, 443], "q = (0, 0, 1/2)": [42, 42, 53, 53, 62, 62, 66, 66, 66, 66, 86, 86, 100, 100, 111, 111, 122, 122, 134, 134, 143, 143, 159, 159, 164, 164, 175, 175, 196, 196, 213, 213, 221, 221, 236, 236, 249, 249, 418, 418, 446, 446], "q = (1/2, 1/2, 0)": [47, 47, 56, 56, 64, 64, 69, 69, 83, 83, 93, 93, 93, 93, 112, 112, 125, 125, 136, 136, 151, 151, 154, 154, 167, 167, 181, 181, 191, 191, 203, 203, 211, 211, 237, 237, 254, 254, 422, 422, 441, 441], "q = (1/2, 1/2, 1/2)": [52, 52, 54, 54, 66, 66, 70, 70, 78, 78, 95, 95, 98, 98, 103, 103, 131, 131, 146, 146, 150, 150, 155, 155, 155, 155, 162, 162, 192, 192, 213, 213, 216, 216, 247, 247, 250, 250, 384, 384, 469, 469]}, "dispersion_cm-1": {"(ζ, 0, 0)": {"ζ = 0": [0, 0, 0, 32, 43, 56, 61, 72, 79, 80, 85, 87, 93, 101, 105, 111, 117, 123, 139, 147, 150, 153, 157, 166, 167, 170, 173, 173, 173, 178, 179, 203, 222, 232, 233, 240, 259, 261, 378, 418, 458, 465], "ζ = 1/2*": [45, 49, 52, 64, 65, 65, 70, 73, 74, 78, 83, 94, 104, 106, 107, 117, 122, 124, 130, 136, 150, 152, 155, 155, 164, 171, 180, 182, 186, 194, 198, 208, 210, 211, 233, 249, 250, 250, 422, 422, 438, 443], "ζ = 1": [10, 32, 46, 48, 55, 66, 68, 73, 80, 80, 86, 91, 94, 106, 107, 108, 115, 128, 133, 139, 142, 146, 151, 153, 162, 168, 169, 173, 176, 184, 186, 187, 190, 231, 232, 260, 289, 291, 377, 378, 459, 464]}, "(0, ζ, 0)": {"ζ = 0": [0, 0, 0, 32, 43, 56, 60, 61, 79, 80, 85, 93, 101, 105, 111, 117, 120, 123, 136, 139, 147, 150, 153, 157, 166, 167, 170, 173, 173, 173, 178, 193, 232, 233, 234, 259, 261, 299, 377, 378, 458, 465], "ζ = 1/2*": [29, 30, 31, 32, 48, 56, 59, 75, 80, 82, 82, 92, 92, 102, 110, 116, 120, 124, 137, 137, 145, 150, 152, 153, 166, 167, 169, 171, 176, 177, 184, 190, 211, 221, 242, 259, 276, 297, 377, 378, 459, 465], "ζ = 1": [10, 32, 46, 48, 55, 66, 68, 73, 80, 80, 86, 91, 94, 106, 107, 108, 115, 128, 133, 139, 142, 146, 151, 153, 162, 168, 169, 173, 176, 184, 186, 187, 190, 231, 232, 260, 289, 291, 377, 378, 459, 464]}, "(0, 0, ζ)": {"ζ = 0": [0, 0, 0, 32, 43, 56, 60, 61, 80, 82, 85, 87, 93, 103, 105, 111, 117, 123, 136, 139, 147, 153, 157, 165, 167, 170, 173, 173, 173, 178, 179, 203, 226, 233, 239, 240, 259, 261, 377, 419, 458, 465], "ζ = 1/4*": [34, 34, 39, 46, 56, 61, 62, 63, 68, 71, 90, 91, 93, 98, 99, 117, 119, 120, 135, 138, 150, 152, 153, 158, 164, 170, 174, 174, 183, 188, 189, 209, 225, 234, 238, 238, 250, 257, 389, 428, 447, 460], "ζ = 1/2": [42, 42, 53, 53, 62, 62, 66, 66, 66, 66, 86, 86, 100, 100, 111, 111, 122, 122, 134, 134, 143, 143, 159, 159, 164, 164, 175, 175, 196, 196, 213, 213, 221, 221, 236, 236, 249, 249, 418, 418, 446, 446]}}, "density_of_states": {"bin_width_cm-1": 25, "percent_of_modes": [0, 6, 12, 13, 8, 9, 15, 8, 7, 6, 4, 0, 0, 0, 0, 2, 2, 2, 3]}, "mean_frequency_cm-1": 165, "mean_frequency_by_element_cm-1": {"Sr": 114, "P": 188, "O": 324}, "debye_temperature_of_the_mean_frequency_K": 316, "widest_gap_cm-1": 78, "branch_groups": [{"branches": 38, "range_cm-1": [0, 299], "kinetic_energy_percent": {"Sr": 63, "P": 31}}, {"branches": 4, "range_cm-1": [377, 469], "kinetic_energy_percent": {"O": 93}}], "zero_point_energy_meV_per_atom": 30.7, "vibrational_free_energy_meV_per_atom": {"50 K": 30, "100 K": 25, "200 K": 3, "298 K": -30, "600 K": -172, "1000 K": -421}, "vibrational_entropy_J_per_K_mol_atoms": {"50 K": 5.1, "100 K": 13.9, "200 K": 27.3, "298 K": 36.3, "600 K": 53.1, "1000 K": 65.7}, "isochoric_heat_capacity_J_per_K_mol_atoms": {"50 K": 8.8, "100 K": 16.4, "200 K": 21.7, "298 K": 23.3, "600 K": 24.5, "1000 K": 24.8}, "isochoric_specific_heat_at_298_K_J_per_g_K": 0.381, "mean_on_site_force_constant_N_per_m": {"Sr": 86, "P": 70, "O": 118}, "rms_displacement_along_one_axis_at_298_K_Å": null, "rms_displacement_along_one_axis_at_0_K_Å": null, "rms_displacement_by_axis_at_298_K_Å": null}, "structure": {"cell": {"a": 6.746, "b": 15.853, "c": 6.839}, "sites": [["Sr", "8e", 0.25, 0.0085, 0.25], ["Sr", "8f", 0, 0.1749, 0.9674], ["P", "8f", 0, 0.1351, 0.5099], ["O", "4a", 0, 0, 0]], "relaxed_in": "r²SCAN+rVV10", "starting_structure": "a calculated one from the Alexandria database"}, "ground_state": {"method": "r²SCAN+rVV10", "program": "dft", "energy_above_hull_meV_per_atom": 0, "magnetic_order": "none"}, "notes_on_the_results": {"notes": ["The optical frequencies at Γ are without the shift of the longitudinal modes, which takes none above the highest.", "The zone's boundary is listed only where a wave doubles the cell. The softest mode there has 98% of its kinetic energy on Sr. Sr moves furthest.", "A mode at Γ or on the zone's boundary is too soft, beside the calculation's noise, to be sure of its frequency or that it's real, so the displacements are unsettled and may be far off, and the sums at 50 to 200 K are less sure than the rest."]}, "run_times": {"this_property": ["r²SCAN+rVV10 single point (14 atoms, 96 k-points): 22 s on 4 vCPUs (AMD EPYC).", "r²SCAN+rVV10 single point, 61 runs: from 9 s (14 atoms, 96 k-points) to 33 s (28 atoms, 48 k-points) on 16 vCPUs (AMD EPYC), summing to 25 min.", "r²SCAN DFPT permittivity and Born charges with their ground state (14 atoms, 48 k-points, 7×7×7 k-mesh for the density and further k-points of its own for the field's response): 67 s on 16 vCPUs (AMD EPYC).", "phonopy, phonon spectrum and thermal properties from given force constants (14 atoms): 3 s on 4 vCPUs (AMD EPYC).", "phonopy, phonon density of states from given force constants (14 atoms): 2 s on 4 vCPUs (AMD EPYC).", "phonopy, phonon dispersion from given force constants (14 atoms): 2 s on 4 vCPUs (AMD EPYC).", "Together these used 7.0 vCPU-hours."]}}